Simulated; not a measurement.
{"material": "amorphous Si₃₄Ge₃₃Se₃₃", "nominal_atomic_percent": {"Ge": 33.0, "Se": 33.0, "Si": 34.0}, "how_its_cells_were_made": "A learned potential (a NEP) cooled 6 melts of about 100 atoms (starting temperature 1200 K) at 0.7 K/ps, under 0.3 GPa, and another, PET-MAD, annealed them. VASP, in r²SCAN+rVV10 without spin, then relaxed each glass's atoms and volume at 0 K. The melts were cooled under a load, which was chosen to bring six trial glasses near their measured densities. So fast a quench leaves more disorder than a real glass has, and the composition may really crystallise or unmix.", "cell": "Number 2 of 6. One cell's values scatter about the glass's.", "atoms_in_the_cell": {"Ge": 33, "Se": 33, "Si": 34}, "structure": {"method": "A learned potential's quench, last relaxed in r²SCAN+rVV10 by our DFT code.", "cubic_cell_side_angstrom": 13.54, "positions_angstrom": {"Ge": [[10.86, 9.69, 11.52], [7.63, 9.13, 4.88], [1.0, 0.53, 5.09], [11.62, 5.64, 7.72], [9.71, 6.31, 6.38], [2.01, 2.4, 10.33], [9.86, 13.12, 10.22], [9.97, 8.53, 5.32], [1.93, 10.38, 3.48], [2.29, 8.05, 11.49], [1.53, 6.95, 5.5], [7.81, 11.28, 3.59], [6.95, 7.46, 3.22], [12.8, 11.04, 12.06], [6.29, 8.51, 13.08], [9.48, 9.53, 7.54], [0.27, 9.05, 4.71], [7.01, 9.06, 7.4], [12.88, 6.4, 2.41], [9.02, 10.1, 1.66], [4.11, 9.05, 10.09], [0.05, 3.6, 11.77], [0.28, 6.99, 7.7], [11.74, 8.31, 3.61], [11.15, 6.37, 9.96], [1.57, 3.22, 0.13], [11.0, 8.76, 9.33], [0.24, 10.53, 6.68], [9.27, 5.63, 11.28], [13.25, 9.22, 8.65], [4.08, 12.77, 7.03], [4.4, 5.04, 11.48], [1.01, 10.03, 10.59]], "Se": [[3.75, 8.97, 4.27], [7.24, 3.49, 13.4], [3.23, 5.16, 9.28], [3.55, 9.1, 7.68], [5.78, 5.63, 6.44], [5.77, 3.75, 3.18], [4.21, 7.75, 0.51], [13.29, 7.31, 12.99], [8.49, 2.67, 6.12], [11.57, 3.38, 13.42], [1.7, 10.2, 1.11], [7.65, 0.6, 10.83], [3.7, 1.45, 7.94], [3.6, 2.67, 12.45], [6.22, 3.94, 10.11], [3.07, 3.6, 5.18], [4.78, 12.99, 4.78], [6.49, 8.05, 10.64], [2.19, 4.82, 1.87], [1.19, 0.07, 10.64], [4.62, 12.24, 12.36], [10.82, 12.05, 3.97], [9.39, 12.09, 7.45], [5.88, 12.23, 8.53], [2.97, 0.35, 1.94], [7.26, 0.74, 2.28], [13.08, 12.96, 6.81], [0.54, 3.25, 7.88], [8.84, 10.95, 11.33], [11.91, 13.36, 12.27], [5.53, 10.87, 2.09], [11.06, 2.28, 9.71], [13.22, 5.28, 4.7]], "Si": [[0.03, 2.01, 3.42], [2.65, 12.72, 3.9], [7.59, 6.68, 7.56], [9.58, 6.51, 0.0], [8.39, 11.64, 13.51], [13.1, 10.96, 0.9], [10.65, 1.95, 5.91], [6.18, 10.94, 13.4], [1.49, 6.56, 9.74], [7.63, 2.98, 2.07], [10.83, 0.22, 2.33], [8.94, 4.63, 4.91], [2.42, 11.11, 7.56], [2.03, 2.12, 6.54], [12.67, 13.26, 0.93], [6.8, 5.39, 4.4], [7.34, 5.88, 9.84], [5.02, 8.59, 2.47], [13.22, 5.9, 11.12], [10.04, 3.35, 11.54], [0.9, 1.21, 1.41], [10.9, 5.19, 1.41], [9.73, 3.82, 2.87], [10.85, 13.13, 6.03], [2.28, 11.87, 9.76], [11.16, 8.17, 13.32], [4.52, 11.43, 10.22], [8.06, 7.9, 1.12], [1.3, 3.92, 3.77], [11.79, 3.24, 7.63], [8.58, 1.81, 12.52], [8.96, 0.25, 0.8], [11.23, 2.16, 3.61], [11.34, 9.58, 1.65]]}}, "density": {"method": "The volume that VASP's r²SCAN+rVV10 gave after the learned potential's quench.", "known_error": "It was about 4% under the measured density in 32 chalcogenide glasses and films.", "g_per_cm3": 3.99}, "thermal_conductivity": {"method": "Calculated by the harmonic theory of Allen and Feldman, in r²SCAN+rVV10 without spin, by our plane-wave PAW DFT code. That relaxed the cell's atoms again at its volume, to 0.003 eV/Å, and found its force constants by perturbation theory, at 300 eV and Γ. They were interpolated to 4×4×4 wavevectors, with the long-ranged forces of the Born charges. A mode's diffusivity sums its couplings to the others by the heat flux, and we gave that sum's delta function a Gaussian's standard deviation of 0.57 meV, which is four spacings of the lower half of the modes. The modes have Bose–Einstein statistics, and the structure is frozen at every temperature. Anharmonicity, the long free paths of sound waves, any electrons' heat and a film's interfaces are left out.", "known_error": "It usually reads low, and it failed its check on changes. For about 35 chalcogenide glasses and films at room temperature, it gave a median of about 0.75 of the measured value, and 0.6 to 1.15 for eight in ten. Most bulk selenides read about 0.7, as did Ge₂Sb₂Te₅, the best-measured film, while one laboratory's films and two Te-rich glasses mostly read high. It followed the changes among bulk Ge–Ga–Se glasses, but among like tellurides it did worse than assuming none. Other temperatures are unchecked, and many such glasses soften or crystallise below 600 K.", "at_300_k_w_per_m_k": 0.233, "along_x_y_and_z_at_300_k_w_per_m_k": [0.171, 0.242, 0.285], "by_temperature_w_per_m_k": {"100 K": 0.194, "150 K": 0.215, "200 K": 0.224, "250 K": 0.23, "300 K": 0.233, "400 K": 0.236, "500 K": 0.238, "600 K": 0.239}}, "dielectric_response": {"method": "Perturbation theory in r²SCAN+rVV10 by our DFT code, on one shifted k-point, with the ions' part from the harmonic modes at Γ. One soft mode can dominate that part in a cell.", "known_error": "These weren't checked against measurements, and defect levels in a quenched cell's gap can inflate them. In 99 chalcogenide cells the electronic constant was a median 6% above that of a method in VASP, and the static one 9%. In this cell, the program warned that the k-points may be too few for this response.", "electronic_dielectric_constant": 11.7, "static_dielectric_constant": 14.7, "mean_born_charges_e": {"Ge": 0.72, "Se": -1.73, "Si": 0.98}}, "run_times": ["r²SCAN+rVV10 relaxation, perturbation theory with a field and Allen–Feldman sums in our DFT code (100 atoms): 686 s on 16 vCPUs (AMD EPYC)."]}